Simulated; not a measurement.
{"formula": "LiCa3OsO6", "space_group": "R-3c", "property": "sound speeds, the Debye temperature, and rough estimates of the thermal conductivity", "method": {"name": "Christoffel's equation for sound, starting from the crystal as relaxed in revPBE+D3", "program": "dft", "run_in": "revPBE+D3", "by_quantity": ["Debye temperature, longitudinal speed of sound, transverse speed of sound: revPBE+D3, from the elastic constants"], "in_general": "The elastic constants, from strained cells in the ground state's own method, give the speeds and the Debye temperature. Cahill's model gives the conductivity of a glass, and Slack's formula a rough one for the crystal, with no scattering calculated and the anharmonicity guessed from Poisson's ratio. In our test on 51 measured crystals, with r²SCAN's elastic constants, Slack's was typically off by a factor of 2.6, either way. The ground state's own program gives the stresses. Our own scripts fit the elastic constants to them, and apply the published formulas."}, "structure": {"cell": {"a": 9.236, "c": 10.698}, "sites": [["Li", "6a", 0, 0, 0.25], ["Ca", "18e", 0.3568, 0, 0.25], ["Os", "6b", 0, 0, 0], ["O", "36f", 0.0278, 0.1849, 0.392]], "relaxed_in": "revPBE+D3", "starting_structure": "a measured one from the Crystallography Open Database"}, "values": {"longitudinal_sound_speed_of_a_polycrystal_in_km/s": 5.97, "shear_sound_speed_of_a_polycrystal_in_km/s": 3.38, "Debye_mean_of_the_sound_speeds_in_km/s": 3.75, "highest_sound_speed_in_any_direction_in_km/s": 6.31, "lowest_sound_speed_in_any_direction_in_km/s": 3.09, "acoustic_impedance_of_a_polycrystal_in_MRayl": 31.1, "Debye_temperature_from_the_elastic_constants_in_K": 488, "least_lattice_thermal_conductivity_at_300_K_by_Cahill's_model_in_W/(m_K)": 1.15, "lattice_thermal_conductivity_at_300_K_by_Slack's_formula_in_W/(m_K)": 5.4}, "notes_on_the_results": {"notes": ["Sound, from the elastic constants by the DFT code's revPBE+D3: in a polycrystal 5.97 km/s lengthwise and 3.38 in shear, from a bulk modulus of 107 GPa, a shear modulus of 59.5 GPa and a density of 5.21 g/cm³. Its acoustic impedance is 31.1 MRayl.", "The three waves' speeds in km/s are 5.95, 3.45 and 3.09 along a; 6.31, 3.44 and 3.44 along c. Over all directions they range from 3.09 to 6.31.", "Debye temperature: 488 K, from a mean speed of 3.75 km/s, which is over the single crystal's directions and weights the slowest waves most.", "Cahill's model gives 1.15 W/(m K) at 300 K for the conductivity that its lattice would have as a glass, which is roughly the least that it could have.", "Slack's formula gives 5.4 W/(m K) at 300 K, for 22 atoms in the primitive cell and a Grüneisen parameter of 1.57, which is only guessed from Poisson's ratio, 0.26. No scattering of phonons was calculated."]}, "run_times": {"this_calculation": ["revPBE+D3 relaxation in a fixed cell for the elastic constants, 5 runs (22 atoms, 256 k-points, spin-polarised): from 17 s (1 step) to 2.8 min (4 steps) on 16 vCPUs (Intel Xeon), summing to 8.9 min."]}}